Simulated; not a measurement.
{"formula": "Cs2CdCr4O14·2H2O", "space_group": "P-1", "property": "effective masses", "method": {"name": "r²SCAN without spin–orbit coupling or phonons, as the bare bands' conductivity masses, averaged over each edge's carriers at 300 K", "program": "The DFT code and BoltzTraP2 26.3.1"}, "notes": ["A carrier's mass is the harmonic mean over directions.", "The distance to the next band is the least at one k-point, among the states within 0.1 eV of the edge.", "A density-of-states mass gives the effective density of states at 300 K, and can lie under the conductivity mass where a band isn't parabolic.", "Coordinates of k are in the reciprocal axes of the conventional cell.", "The remaining notes are on the crystal's structure and ground state.", "In a chromate or an alkali metal's vanadate, the gap in r²SCAN can be too wide, as four were by 15 to 23% in our tests."], "caution": "Some of these results are doubtful; see the notes after them.", "structure": {"cell": {"a": 7.542, "b": 7.968, "c": 8.042, "alpha": 90.99, "beta": 117.77, "gamma": 97.03}, "sites": [["Cs", "2i", 0.2647, 0.6679, 0.7422], ["Cd", "1a", 0, 0, 0], ["Cr", "2i", 0.262, 0.1724, 0.4944], ["Cr", "2i", 0.2894, 0.6496, 0.2436], ["O", "2i", 0.111, 0.5731, 0.2856], ["O", "2i", 0.1036, 0.1596, 0.2698], ["O", "2i", 0.1709, 0.267, 0.6101], ["O", "2i", 0.2257, 0.1879, 0.9572], ["O", "2i", 0.2344, 0.8151, 0.1246], ["O", "2i", 0.3026, 0.9897, 0.5651], ["O", "2i", 0.3356, 0.51, 0.1261], ["O", "2i", 0.5067, 0.7072, 0.4637], ["H", "2i", 0.1924, 0.2082, 0.8264], ["H", "2i", 0.2414, 0.3004, 0.0181]], "relaxed_in": "r²SCAN", "starting_structure": "a calculated one from the Materials Project"}, "values": {"electron_mass_mₑ": 29, "electron_masses_by_direction_mₑ": {"at 7° from [101]": 21, "at 3° from [10−1]": 32, "at 2° from the normal to the ac plane": 40}, "electron_density_of_states_mass_mₑ": 19, "effective_density_of_conduction_states_at_300_K_per_cm3": 2.1e+21, "conduction_bottom_at": "near k = (−0.2, 0.17, 0.12)", "distance_to_the_next_conduction_band_eV": 0.0, "hole_mass_mₑ": 9.3, "hole_masses_by_direction_mₑ": {"at 6° from b": 5.3, "at 6° from [101]": 8.9, "at 13° from [10−1]": 48}, "hole_density_of_states_mass_mₑ": 7.5, "effective_density_of_valence_states_at_300_K_per_cm3": 5.2e+20, "valence_top_at": "zone-boundary point k = (0, 0.5, −0.5)", "distance_to_the_next_valence_band_eV": 0.05}, "ground_state": {"method": "r²SCAN", "program": "dft", "energy_above_hull_meV_per_atom": 0, "magnetic_order": "none"}, "notes_on_the_results": {"on_the_method": {"known_error": "We have no test on bands as narrow as its electrons' and holes', whose masses depend strongly on the functional, and whose real carriers often hop as small polarons."}}, "run_times": {"this_property": ["r²SCAN single point with band energies, 5 runs (27 atoms, 3×3×3 k-mesh): from 6 s (bands at 1 k-point) to 48 s (bands at 295 k-points) on 16 vCPUs (AMD EPYC), summing to 2.2 min.", "BoltzTraP2, band interpolation and Boltzmann transport (27 atoms, 13 bands, 326 irreducible k-points): 8 s on 4 vCPUs (AMD EPYC).", "Together these used 36 vCPU-minutes."]}}